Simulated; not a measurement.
{"fragment": "cyclo[CH(SiH)CHCHCHCH]", "formula": "SiC5H6", "face": "NiSi₂(111)", "about": "Part of a network of reactions for the thermal atomic layer deposition of NiSi2 on itself. The slab was cut from the crystal at rev-vdW-DF2's lattice (a = 5.437 Å), and is 10.9 Å thick, with its lowest 50% of atoms held and Si outermost. In rev-vdW-DF2 it had the lowest surface energy of 18 endings of 9 low-index faces that aren't polar, each in its smallest cell, at chemical potentials midway between those of the film's equilibria with its two neighbouring solids. In rev-vdW-DF2's tests of this slab with Cl, CO and an adatom, a finer k-mesh than the energies' moved an energy of adsorption by up to 0.02 eV (2.5%), a wider cell (where the site was the same) by 0.009 eV (1.1%), and more held layers by 0.01 eV (1.2%), where the percentages are of those energies' mean size.", "method": "Plane-wave PAW DFT. rev-vdW-DF2 made the structures and vibrations, from starts that learned potentials proposed, and r²SCAN+rVV10, optB88-vdW and RPBE are single points on those structures. optB88-vdW is close kin to rev-vdW-DF2, so their agreement shows little, and RPBE has no dispersion, so it binds large fragments too weakly. A star marks what is adsorbed. Each fragment is alone in its cell on a clean face, where a film that grows is crowded and rough. Energies are electronic, with no zero-point energy unless they say so. The slab is Ni36Si72, with its lowest 54 atoms held, in a cell of 1.15 nm² by 27.5 Å, with a dipole correction. Its k-mesh is 2×2 shifted for structures and 3×3 shifted for energies, which are extrapolated from a Gaussian smearing of 0.2 eV. Each energy had a search for lower electronic states. rev-vdW-DF2's also tested for a magnet, and the other methods have spin only where it found one. Free molecules and solids were relaxed in rev-vdW-DF2 too, in cells and meshes of their own, and each method has one cutoff for them and the slab. Atoms count as bonded within 1.22 times the sum of their covalent radii plus 0.1 Å, and hollows of different stacking aren't told apart. Wavenumbers are with the slab held still, so by the reduced mass the stretch of a bond to one of its atoms is too low, by up to about half where that atom is much the lighter.", "search": "The learned potential PET-MAD relaxed 112 starts, which were made by docking it at random sites. It then tried 96 changes to the lowest. Another learned potential relaxed 144 more starts. DFT relaxed 3 of the proposed structures.", "known_errors": ["Against 9 binding energies of H, O and small molecules on Ru, Rh and Ir, derived from measurements, the mean absolute error was 0.33 eV (29% of the mean size) in rev-vdW-DF2, 0.49 (43%) in r²SCAN+rVV10, 0.33 (29%) in optB88-vdW and 0.29 (25%) in RPBE. In rev-vdW-DF2, all of them were too strong. RPBE's error is mostly that of NH₃ and two alkanes, which it binds too weakly or not at all. In rev-vdW-DF2, 7 differences between them of over 0.2 eV (0.61 on average) were 25% off, and 100% had the right sign. So rev-vdW-DF2 missed our pass mark (0.2 eV and 25%, with differences under 50% off and 85% right in sign). Trends between faces are barely tested. No measured case had a halogen, a precursor or a large ligand, or was on Mo or a compound.", "A random 75 early fragments were searched again, about three times as hard and from another seed. In rev-vdW-DF2 that found a state over 0.1 eV lower (3% of a mean formation energy) in 6 of them, by at most 0.8 eV. The larger ones among them had had about 50 to 65 starts on PET-MAD, where later ones have 112."], "first_starts_that_became_something_else_on_PET-MAD": {"[CH]1[CH][CH]2[SiH][CH]2[CH]1*": 18, "[CH]1[CH][CH]2[CH]3[CH]1[SiH]23*": 3}, "formation_energy_eV": {"reaction": "SiH4(g) + 5 CH4(g) → cyclo[CH(SiH)CHCHCHCH]* + 9 H2(g)", "rev-vdW-DF2": 4.82, "r²SCAN+rVV10": 5.42, "optB88-vdW": 4.84, "RPBE": 6.53, "range": "1.71 eV, 32% of their mean size (0.60 eV without RPBE)", "signs": "agree"}, "in_rev-vdW-DF2": {"bonded": "Si to 1 Ni and 2 Si; C to 1 Si (×2)", "bonds_to_the_slab_Å": {"Si1–Ni(s)": [2.36], "Si1–Si(s)": [2.4, 2.56], "C5–Si(s)": [1.96], "C7–Si(s)": [2.02]}, "own_bonds_Å": {"Si1–H2": 1.5, "Si1–C3": 1.93, "C3–C5": 1.55, "C5–C7": 1.59, "C7–C9": 1.49, "C3–C11": 1.5, "C9–C11": 1.34}, "bader_charge_e": -0.85, "bader_charges_e": {"Si1": 1.4, "C3": -0.6, "C5": -0.57, "C7": -0.51, "C9": -0.03, "C11": -0.06}, "work_function_eV": {"clean": 4.74, "with_it": 4.27}, "d_band_centre_of_the_bonded_atoms_when_clean_eV": -2.67, "largest_move_of_a_slab_atom_Å": 0.27, "poses_and_their_eV_above_it_on_the_structures_mesh": [["Si to 1 Ni and 2 Si; C to 1 Si (×2)", 0.0], ["Si to 1 Ni and 1 Si; C to 1 Si (×2)", 0.08]], "structure_Å": "Si1 0.00 0.00 1.51; H2 -1.16 0.50 2.32; C3 1.54 -0.32 2.61; H4 1.30 -1.13 3.32; C5 2.83 -0.64 1.80; H6 3.40 -1.43 2.32; C7 3.71 0.68 1.86; H8 4.74 0.43 2.17; C9 3.01 1.52 2.86; H10 3.40 2.49 3.18; C11 1.85 0.98 3.29; H12 1.17 1.45 4.00; Ni(s) 0.45 -0.41 -0.77; Si(s) -1.47 -1.54 0.10; Si(s) 0.40 1.86 0.05; Si(s) 2.47 -1.41 0.03; Si(s) 4.14 1.62 0.13"}, "run_times": ["a search for a fragment's poses with the learned potential PET-MAD (120 atoms): 1,470 s on 16 vCPUs (AMD EPYC).", "relaxations with a learned potential, and not DFT (120 atoms): 30 s on one shared H100.", "rev-vdW-DF2 relaxation of a slab, 4 runs (108 to 120 atoms): 33 to 293 s each on 16 vCPUs (AMD EPYC).", "rev-vdW-DF2 single point on a slab, with a search for lower electronic states, 4 runs (108 to 120 atoms): 26 to 697 s each on 16 vCPUs (AMD EPYC).", "r²SCAN+rVV10 single point on a slab, with a search for lower electronic states, 2 runs (108 to 120 atoms): 128 to 193 s each on 16 vCPUs (AMD EPYC).", "optB88-vdW single point on a slab, with a search for lower electronic states, 2 runs (108 to 120 atoms): 47 to 97 s each on 16 vCPUs (AMD EPYC).", "RPBE single point on a slab, with a search for lower electronic states, 2 runs (108 to 120 atoms): 45 to 84 s each on 16 vCPUs (AMD EPYC).", "rev-vdW-DF2 force constants of an adsorbate by finite differences in the DFT code, 2 runs (120 atoms): 592 to 838 s each on 16 vCPUs (AMD EPYC)."]}